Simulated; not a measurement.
{"film": "amorphous Ga–Zn oxide (Ga:Zn = 1:5)", "defect": "an oxygen vacancy", "series": "Oxygen vacancies in amorphous Ga–Zn oxide (Ga:Zn = 1:5), from site to site", "method": "Plane-wave PAW DFT in our DFT code, at the one k-point (¼, ¼, ¼) and at the film's own fixed lattice. r²SCAN found the structures, with the middle of a smooth cutoff at 330 eV in the searches and then at 540 eV. HSE06, DD-PBE0 and HISS are single points at those structures, at 510 eV. DD-PBE0 has 1/ε∞ = 0.288 of exact exchange, by the film's calculated ε∞, and HISS is a double range-separated hybrid. An even number of electrons was relaxed without spin, and then tested for a lower magnetic state in r²SCAN, but in the hybrids only at saddles with a narrow gap. \"HSE06, relaxed\" is no single point, but has each structure converged again in HSE06. At each charge DFT relaxed starting structures about the site, and for a full shell that stayed there a learned potential proposed more. The lowest form at the site was taken, which needn't be the lowest in the cell. Where hops were searched, it then settled, step by step, into any lower minimum that it reaches with its electrons kept, either over less than 0.2 eV or, if that minimum is no hop away, by a way no higher than its lowest hop. Values are for the settled form unless they say otherwise. A vacancy lies at that O site of the perfect film which is left over when all O are matched to those by the least movement, so it can move while trapped electrons stay on some of the same metals. An ionised one often settles at another site, and its main level then includes that move. Annealing, which wasn't done, would let an ionised one find lower sites and the glass close up further about it, and so raise its levels. A formation energy has the Fermi level at the conduction edge, counts O from ½O₂ and H from ½H₂ at rest, and has Kumagai and Oba's correction for a charge's images. A level (q/q′) is the Fermi level at which those charges tie. Levels are counted from the same method's conduction edge in the perfect cell, with its atoms at rest, so a negative one is in the gap and a positive one in the band. That edge is at Γ, from a 2×2×2 mesh. Electrons that spread over more than a quarter of the atoms are the band's, and give no value. Atoms' shares and charges, lengths and harmonic wavenumbers are r²SCAN's. A free energy adds the ideal gas and three modes for each atom that comes or goes, and no other change in the film's vibrations or edges. To see whether the glass itself had relaxed, each full shell's form was undone, with any missing O put back in the best of up to 25 holes. A form one hop away wasn't, and may include such a gain. It's the end of one of the lowest few hops, and others may end lower. In, Ga and Zn count as bonded to O within 2.65, 2.35 and 2.5 Å, and to H within 2.45, 2.2 and 2.25. A bond to O is broken or made if it passes that by 0.15 Å on both sides. Coordinates are in Å from the O, the vacant site, the H or the middle of two H.", "film's_making": "The film is modelled by 7 cubic, periodic and stoichiometric cells of 150 atoms, with no surface and no hydrogen of their own. A learned potential cooled each from a melt, at 30 K/ps from 1,900 to 700 K, at no pressure. Most compositions were cooled more slowly, but those like this one then tend to crystallise. 1 more of this film's cells was dropped for beginning to crystallise. r²SCAN relaxed the cells to zero pressure, though a cube keeps a shear stress of about 1 GPa, and aged them: it put a vacancy (neutral, and +2) or a proton at each O, or a hydride beside each metal atom, relaxed, undid that and relaxed again, and kept any form that was over 0.04 eV lower with no O–O or metal–metal bond. A wider search can still find lower ones. A sputtered or ALD film isn't made so, and its structure may differ.", "known_errors": "At 34 sites r²SCAN's search was repeated with twice the effort and another seed. Of their 60 forms, 49 kept their energy within 0.05 eV. Seven came out lower, by up to 0.4 eV (about 30% of r²SCAN's gap), and four higher, by up to 0.75. Forms in five compositions were relaxed again in cells eight times as large, in r²SCAN at the lower cutoff and with no new search. Some bare vacancies then gave their electrons to the band, and fell by 0.4 to 1.5 eV (30% of r²SCAN's gap or more), so the small cell can hold forms that a film wouldn't. They were all three neutral ones whose filled level lay within 0.3 eV of the conduction edge, three of 13 from there to 0.7, and seven of nine at +1 within 0.6, but none of 13 deeper forms. With electrons kept at the defect, 39 levels moved by 0.05 eV (root mean square; 4% of that gap), and 81 formation energies by 0.06, but 20 others, in which more than five atoms move over 0.5 Å, by 0.18 (15%). At the same structures, 16 r²SCAN levels differed in VASP by 0.04 eV, and 40 formation energies by 0.07 (root mean squares; 3 and 5% of the gap). From each method's conduction edge, 29 levels lay on average 0.57 eV higher in r²SCAN than in the RPA with G₀W₀'s edge, and 0.40 higher in HSE06 (19 and 14% of G₀W₀'s gap). DD-PBE0's and HISS's differed from the RPA's by 2 and 5% of it (root mean squares), though their gaps are 17% wider. Where the ionised vacancy barely stays at its site, how far it settles depends on the search. ", "lab_check": "We found no measured thermodynamic level or formation energy of this defect in an amorphous film, so those and their trends with composition are unchecked. In crystalline ZnO, each method makes the vacancy deep, with no stable +1 charge, as is observed. Its filled level's depth there was 32% (1.0 eV) less than its absorption peak's energy in HSE06, which misses our bar of 0.8 eV, and 9 to 11% less in DD-PBE0 and HISS. With no bar set, 53 neutral vacancies' filled levels in amorphous InGaZnO₄ were compared with the mean optical depths of states in two sorts of transistor, which were put down to vacancies only by comparison with DFT. On average HSE06's were 17 and 31% too shallow, DD-PBE0's 36 and 13% too deep, and HISS's within 15%. HSE06's gap of amorphous InGaZnO₄ is 21% under measured ones, and DD-PBE0's and HISS's are 8 to 9% over.", "cell": {"atoms": "Ga12 Zn60 O78", "side_Å": 12.43, "film's_density_g/cm³": 5.27}, "site": "cell 2, site 108 (Zn4), an O that was chosen at random, apart from its cell's others", "that_O_in_the_perfect_film": {"its_metals_(and_how_many_O_each_has)": "Zn at 1.82 Å (3 O), Zn at 2.05 Å (4 O), Zn at 2.12 Å (4 O), Zn at 2.18 Å (4 O)", "Bader_charge_e": -1.25, "electron's_potential_energy_over_the_mean_at_O_eV": -0.17, "atoms_within_3.5_Å_xyz": "O 0.00 0.00 0.00; Zn 1.75 0.50 0.18; Zn -0.83 -1.71 -0.77; Zn -0.38 0.89 -1.89; Zn -0.44 -1.00 1.89; O -1.84 -1.98 0.90; O -1.45 -0.80 -2.37; O 1.04 -2.22 2.26; O 2.82 0.20 1.76; O 0.32 -3.24 -0.89; O 1.23 0.72 -3.09; O -3.44 0.39 -0.47"}, "cell's_gap_eV": {"r²SCAN": 1.29, "HSE06": 2.49, "DD-PBE0": 3.56, "HISS": 3.38, "HSE06, relaxed": 2.52}, "calculated_static_permittivity_in_the_correction": 11.1, "charges": [{"charge": "+2", "starting_structures": "26, of which 4 went to another place or bonding", "film's_change": {"furthest_move": "Zn by 2.51 Å", "move_over_0.5_Å": "4 Zn and 1 O", "bonds_broken": "3 Zn–O", "bonds_made": "6 Zn–O"}, "atoms_within_3.5_Å_xyz": "Zn -0.99 -1.86 -0.80; Zn -0.56 -1.38 2.31; O -1.82 -1.85 0.92; Zn -0.66 1.06 -2.50; O -1.43 -0.74 -2.30; O 2.77 0.10 1.63; O 0.30 -3.21 -0.82; Zn 2.67 0.06 -2.14; O 1.19 0.77 -3.14; O 1.05 -2.32 2.38", "formation_energy_eV": {"r²SCAN": 3.23, "HSE06": 3.67, "DD-PBE0": 4.6, "HISS": 4.61, "HSE06, relaxed": 3.69}, "of_which_the_images'_correction_in_r²SCAN_eV": 0.47, "a_lower_form_one_hop_away": {"hop": "the vacancy moves", "barrier_in_r²SCAN_eV": 1.28, "formation_energy_eV": {"r²SCAN": 3.06, "HSE06": 3.45, "DD-PBE0": 4.42, "HISS": 4.56, "HSE06, relaxed": 3.46}}}, {"charge": "+1", "starting_structures": "4, of which 2 gave electrons to the conduction band", "trapped_electrons": {"of_the_highest_filled_level": "Zn with 3 O has 19% (and gains 0.21 e), Zn with 3 O has 12% (and gains 0.19 e), Zn with 3 O has 12% (and gains 0.17 e)", "closest_of_those_metals": "Zn–Zn at 2.88 Å, against 2.86 in the perfect film"}, "film's_change": {"furthest_move": "Zn by 1.59 Å", "move_over_0.5_Å": "8 Zn and 6 O", "bonds_broken": "9 Zn–O", "bonds_made": "8 Zn–O"}, "trapped_electrons'_Kohn–Sham_level_eV": {"r²SCAN": -0.67, "HSE06": -1.3, "DD-PBE0": -2.25, "HISS": -1.81, "HSE06, relaxed": -1.27}, "formation_energy_eV": {"r²SCAN": 3.79, "HSE06": 3.95, "DD-PBE0": 4.45, "HISS": 4.64, "HSE06, relaxed": 3.95}, "of_which_the_images'_correction_in_r²SCAN_eV": 0.13}, {"charge": "0", "starting_structures": "31, of which 5 gave electrons to the conduction band", "trapped_electrons": {"of_the_highest_filled_level": "Zn with 2 O has 14% (and gains 0.58 e), Zn with 3 O has 8% (and gains 0.30 e), Zn with 3 O has 8% (and gains 0.29 e)", "closest_of_those_metals": "Zn–Zn at 2.53 Å, against 2.99 in the perfect film"}, "film's_change": {"furthest_move": "Zn by 1.56 Å", "move_over_0.5_Å": "6 Zn and 7 O", "bonds_broken": "7 Zn–O", "bonds_made": "6 Zn–O"}, "atoms_within_3.5_Å_xyz": "Zn -0.38 -1.27 -0.75; Zn 1.57 0.30 -0.08; Zn 0.12 0.93 -2.05; O -1.48 -1.58 0.89; Zn -0.05 -0.91 2.19; O 1.80 -0.05 1.89; O -1.29 -0.68 -2.42; O 0.22 -3.17 -0.87; O -3.39 0.45 -0.44; O 3.17 1.44 0.09", "trapped_electrons'_Kohn–Sham_level_eV": {"r²SCAN": -1.13, "HSE06": -1.97, "DD-PBE0": -2.94, "HISS": -2.55, "HSE06, relaxed": -1.92}, "formation_energy_eV": {"r²SCAN": 3.29, "HSE06": 3.16, "DD-PBE0": 3.24, "HISS": 3.59, "HSE06, relaxed": 3.15}}], "level_(+2/0)_from_the_conduction_edge_eV": {"r²SCAN": 0.03, "HSE06": -0.26, "DD-PBE0": -0.68, "HISS": -0.51, "HSE06, relaxed": -0.27}, "that_level_with_the_lower_forms_one_hop_away_eV": {"r²SCAN": 0.12, "HSE06": -0.14, "DD-PBE0": -0.59, "HISS": -0.48, "HSE06, relaxed": -0.16}, "stable_charge_at_the_conduction_edge,_before_any_hop": {"r²SCAN": "+2", "HSE06": "0", "DD-PBE0": "0", "HISS": "0", "HSE06, relaxed": "0"}, "those_methods_agree_on_it": false, "levels_with_every_charge_at_the_chosen_site_eV": {"(+2/+1)": {"r²SCAN": 0.56, "HSE06": 0.27, "DD-PBE0": -0.14, "HISS": 0.03, "HSE06, relaxed": 0.27}, "(+1/0)": {"r²SCAN": -0.5, "HSE06": -0.79, "DD-PBE0": -1.21, "HISS": -1.05, "HSE06, relaxed": -0.8}}, "correlation_energy_U_there,_the_second_electron's_level_less_the_first's_eV": {"r²SCAN": -1.06, "HSE06": -1.06, "DD-PBE0": -1.07, "HISS": -1.08, "HSE06, relaxed": -1.07}, "note_on_the_runs": "A run of rough relaxations has up to four, with the time of all and the steps of the longest.", "run_times": ["rough r²SCAN relaxations of a search, in our DFT code, 35 runs (149 to 150 atoms): 48 to 1,960 s each on 4 vCPUs (AMD EPYC, Intel Xeon).", "relaxations with a learned potential, and not DFT, 2 runs (149 atoms): 3 s each on one shared H100.", "r²SCAN relaxation and single point, in our DFT code, 6 runs (149 to 150 atoms): 148 to 652 s each on 8 vCPUs (AMD EPYC, Intel Xeon).", "single points in HSE06, DD-PBE0, HISS, with the search for lower states, in our DFT code, 4 runs (149 to 150 atoms): 37 to 147 s each on one H100.", "HSE06 relaxation and single point, in our DFT code, 4 runs (149 to 150 atoms): 20 to 59 s each on one H100.", "the molecule O₂ in each method, in our DFT code (2 atoms): 270 s on 8 vCPUs (AMD EPYC).", "r²SCAN force constants by finite differences, in our DFT code (150 atoms): 404 s on 8 vCPUs (Intel Xeon).", "single points in r²SCAN, HSE06, DD-PBE0, HISS, with the search for lower states, in our DFT code (150 atoms): 101 s on one H100.", "single points in HSE06, with the search for lower states, in our DFT code (150 atoms): 35 s on one H100."]}